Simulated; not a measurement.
{"formula": "CdZnCo2F8", "space_group": "Cmmm", "property": "band gap", "method": {"name": "HSE06, without phonons or spin–orbit coupling", "program": "dft", "known_error": "In our tests on 44 magnetic insulators of 3d metals, HSE06 missed the measured gap, mostly an edge of absorption, by 0.7 eV on average, and was usually too wide."}, "notes": ["Whether the gap is direct is judged in the zone of the magnetic cell, which is twice as large as the crystal's primitive cell and folds its bands.", "Excitations within a partly filled d shell can absorb light far below this gap.", "The remaining notes are on the crystal's structure and ground state.", "r²SCAN+U can choose the wrong magnetic order, or give one to a crystal that really has none."], "values": {"band_gap_eV": 4.16, "gap_type": "indirect, but nearly direct", "least_direct_gap_eV": 4.18, "sizes_of_the_largest_moments_within_atomic_spheres_μB": {"Co": 2.65}}, "structure": {"cell": {"a": 6.763, "b": 6.813, "c": 6.508}, "sites": [["Cd", "2a", 0, 0, 0], ["Zn", "2d", 0, 0, 0.5], ["Co", "4l", 0, 0.5, 0.258], ["F", "4i", 0, 0.3202, 0], ["F", "4j", 0, 0.3029, 0.5], ["F", "8o", 0.2022, 0, 0.2697]], "relaxed_in": "r²SCAN+U (U = 2.3 eV on Co)", "starting_structure": "a calculated one from the Alexandria database"}, "ground_state": {"method": "r²SCAN+U", "program": "dft", "energy_above_hull_meV_per_atom": 23, "band_gap_eV": 3.23, "magnetic_order": "antiferromagnetic"}, "run_times": {"this_property": ["HSE06 single point (24 atoms, 16 k-points, spin-polarised): 16 s on 16 vCPUs (AMD EPYC)."]}}